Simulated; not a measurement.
{"formula": "Pb6Sb6S17", "space_group": "P2_12_12", "property": "refractive index and optical absorption", "method": {"name": "r²SCAN by independent particles, moved to HSE06's gap, without excitons, local fields, phonons or spin–orbit coupling", "program": "dft", "known_error": "In our tests on 54 crystals with direct gaps over 1.2 eV, it missed the refractive index measured below the gap by 3% on average, while Abbe numbers were about a quarter too high, and absorption near the edge was often only half the measured."}, "notes": ["Local fields, which are strong in a molecule or a molecular ion, would lower the index most along its bonds, and can halve the birefringence. If p, d or f levels of Pb and Sb form a band edge, spin–orbit coupling mixes them, which can brighten a weak or forbidden transition, though not one that parity forbids, and can shrink the spread between polarisations.", "The onsets share the error of HSE06's gap. In our tests on 150 semiconductors to which it gave 1 to 4 eV, HSE06 missed the measured gap by 0.3 eV on average, and was up to about 1 eV too narrow in ionic ones."], "caution": "Some of these results are doubtful; see the notes after them.", "values": {"refractive_index_at_long_wavelengths": 3.17, "electronic_permittivity": 10.1, "refractive_index_at_589_nm": 3.85, "refractive_index_at_589_nm_by_polarisation": {"along a": 3.48, "along b": 4.01, "along c": 4.04}, "birefringence_at_long_wavelengths": 0.37, "birefringence_at_589_nm": 0.563, "abbe_number": null, "onset_of_direct_absorption_at_1_per_μm_eV": 2.09, "onset_above_band_gap_eV": 0.51, "onset_of_direct_absorption_at_10_per_μm_eV": 2.52, "direct_absorption_at_589_nm_per_μm": 1.2, "efficiency_of_an_ideal_solar_cell_0.5_μm_thick_by_direct_absorption_percent": 16.8}, "structure": {"cell": {"a": 15.634, "b": 23.186, "c": 4.06}, "sites": [["Pb", "4c", 0.0763, 0.1275, -0.0108], ["Pb", "4c", 0.1939, 0.2925, -0.0041], ["Pb", "4c", 0.1969, 0.9628, 0.9911], ["Sb", "4c", 0.0435, 0.7374, 0.4382], ["Sb", "4c", 0.074, 0.4265, 0.4392], ["Sb", "4c", 0.1745, 0.5989, 0.4896], ["S", "2a", 0, 0, 0.7704], ["S", "4c", 0.0309, 0.3447, 1.0289], ["S", "4c", 0.0426, 0.93, 0.4949], ["S", "4c", 0.1015, 0.2211, 0.4962], ["S", "4c", 0.0867, 0.8064, 0.0094], ["S", "4c", 0.1264, 0.4999, 1.0274], ["S", "4c", 0.1874, 0.0523, 0.4834], ["S", "4c", 0.2168, 0.3833, 0.5068], ["S", "4c", 0.2183, 0.6625, 0.016]], "relaxed_in": "r²SCAN", "starting_structure": "a measured one from the Crystallography Open Database"}, "ground_state": {"method": "r²SCAN", "program": "dft", "energy_above_hull_meV_per_atom": 10, "magnetic_order": "none"}, "notes_on_the_results": {"notes": ["Every transition is moved up by 0.41 eV, which makes the least direct gap 1.58 eV, as in HSE06. That is also its band gap.", "The transition across r²SCAN's least direct gap, at Γ, is forbidden or nearly so: its Kane energy 2|p|²/m is under 0.01 eV. The first transition at that point whose mean Kane energy is 1 eV or more lies 0.55 eV higher.", "Direct absorption that is under 1 per μm, but can still matter in a thick piece, begins at the least direct gap of 1.58 eV.", "Some polarisation reaches 1 per μm at 2.05 eV, and at 2.22 eV all of them do, a spread of 0.16 eV. By axis, it is first reached at 2.05 eV along a, 2.10 eV along b and 2.22 eV along c.", "Up to 9 eV, the mean ε₂, smoothed by 0.1 eV, has a peak of 16 at 3.7 eV.", "Light of 589 nm lies above the direct gap, so the index there is the real part of a complex one, which we haven't tested and which can change fast with the wavelength. The mean index rises by 0.7525 from 656 to 486 nm, for an Abbe number of 3.8, which doesn't count, since the crystal absorbs at or near those wavelengths.", "Sunlight (AM1.5G) offers 26.1 mA/cm² above the band gap of 1.58 eV, of which a film 500 nm thick on a mirror, with no reflection at its front, absorbs 14.4. With only the radiative loss of a perfect absorber with that gap, a film's efficiency would be 16.8%.", "Spin–orbit coupling, which is left out, narrows the least direct gap by 0.10 eV, and may move the onsets by as much.", "The remaining notes are on the crystal's structure and ground state.", "Without spin–orbit coupling, a narrow gap in r²SCAN of a compound of Sb, Te, Hg or Tl can be too wide as well as too narrow."]}, "run_times": {"this_property": ["HSE06 single point with band energies (58 atoms, 4 k-points, bands at 7 k-points): 3.9 min on 32 vCPUs (Intel Xeon).", "r²SCAN single point with independent-particle optics (58 atoms, 12 k-points, 6-point k-mesh for the optics, 541 bands, k·p interpolation between the k-points): 4.2 min on 16 vCPUs (Intel Xeon).", "r²SCAN single point with independent-particle optics (58 atoms, 12 k-points, 1 k-point for the optics, 85 empty bands): 3.1 min on 16 vCPUs (Intel Xeon).", "Together these used 4.0 vCPU-hours."]}}